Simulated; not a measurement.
{"formula": "Cs2DyCl5", "space_group": "Pnma", "property": "surface energy and band edges", "of": {"face": "(1 0 0)", "termination": "half a plane of Cl, with Cl at 0.15 Å beneath it as cut"}, "method": {"name": "r²SCAN+rVV10 on a slab", "program": "our DFT code"}, "notes": ["The cut leaves half of one plane on each side, and a face that ends in a whole plane can have very different values.", "The cut breaks 14.3 Cs–Cl (3.51 to 3.82 Å) and 1.8 Dy–Cl (2.72 Å) bonds per nm², for the two new faces together.", "The slab is bare and stoichiometric. A learned potential (PET-OMat) chose its cut and starting positions, from which r²SCAN+rVV10 relaxed it.", "The remaining notes are on the crystal's structure and ground state.", "Dy is calculated as trivalent, with its 4f electrons held in the core, so their moment and levels are left out. Its PAW file is pslibrary's, regenerated with an added f projector that was set by agreement with VASP.", "The gap in r²SCAN+rVV10 is usually too narrow, but the 4f levels that are left out, above all Pr's and Tb's, can really lie inside a wide gap, and make the real one narrower still."], "caution": "Some of these results are doubtful; see the notes after them.", "values": {"surface_energy_J_per_m2": null, "ionisation_energy_eV": null, "electron_affinity_eV": null}, "structure": {"cell": {"a": 9.359, "b": 7.399, "c": 15.139}, "sites": [["Cs", "4c", 0.029, 0.25, 0.2087], ["Cs", "4c", 0.3299, 0.25, 0.9157], ["Dy", "4c", 0.3162, 0.25, 0.5668], ["Cl", "4a", 0, 0, 0], ["Cl", "4c", 0.205, 0.25, 0.4075], ["Cl", "4c", 0.4837, 0.25, 0.7029], ["Cl", "8d", 0.1577, 0.5093, 0.6204]], "relaxed_in": "r²SCAN+rVV10", "starting_structure": "a measured one from the Crystallography Open Database", "slab": {"atoms": 64, "thickness_A": 18.7, "surface_cell": {"a": 7.4, "b": 15.14, "gamma": 90.0}}}, "ground_state": {"method": "r²SCAN+rVV10", "program": "our DFT code", "energy_above_hull_meV_per_atom": 0, "magnetic_order_without_4f_moments": "none"}, "notes_on_the_results": {"notes": ["More than 3.5 Å below the face, neighbouring atoms move 0.7 Å against each other as the slab relaxes, so it may no longer be a piece of this crystal. So its figures are unreliable, and none is given as a value."], "on_the_method": {"known_error": "None applies, since it gives no value."}}, "run_times": {"this_property": ["The learned potential PET-OMat, first guess at the structure, which DFT may not use (32 atoms): 11 s on 4 vCPUs (Intel Xeon).", "The learned potential PET-OMat, screening and relaxations of candidate slabs, 3 runs (at most 128 atoms): from 1.9 min (1 face) to 10 min (13 faces) on 16 vCPUs (AMD EPYC), summing to 16 min.", "Our DFT code, r²SCAN+rVV10 relaxation in a fixed cell, 6 runs (cell with vacuum): from 57 s (32 atoms, 6 k-points, 5 steps) to 3.5 min (96 atoms, 6 k-points, 5 steps) on 16 vCPUs (Intel Xeon), summing to 11 min.", "Our DFT code, r²SCAN+rVV10 single point, 10 runs: from 12 s (32 atoms, 18 k-points) to 2.6 min (96 atoms, 6 k-points, cell with vacuum) on 16 vCPUs, summing to 7.5 min.", "Our DFT code, r²SCAN+rVV10 single point (32 atoms, 4 k-points, cell with vacuum): 51 s on 4 vCPUs (Intel Xeon).", "Our DFT code, r²SCAN+rVV10 single point with band energies, 2 runs (bands at 14 k-points, cell with vacuum): 3.2 min (64 atoms, 9 k-points) and 6.2 min (96 atoms, 6 k-points) on 16 vCPUs (Intel Xeon).", "Our DFT code, r²SCAN+rVV10 single point with band energies (32 atoms, 8 k-points, bands at 1 k-point): 56 s on 4 vCPUs (Intel Xeon).", "Our DFT code, HSE06 single point with band energies (32 atoms, 4 k-points, bands at 2 k-points): 3.0 min on 32 vCPUs (Intel Xeon).", "Our DFT code, HSE06 single point (32 atoms, 4 k-points, cell with vacuum): 6.9 min on 16 vCPUs (Intel Xeon).", "Our DFT code, HSE06 single point (64 atoms, 2 k-points, cell with vacuum): 15 min on 32 vCPUs (Intel Xeon).", "Together these used 23 vCPU-hours.", "These runs were for 4 cuts of its faces together."]}}